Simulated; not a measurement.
{"property": "how strain changes a hop's barrier", "host": "3C-SiC", "formula": "SiC", "defect": "an interstitial Co", "symbol": "Co_i", "method": "Plane-wave PAW DFT, in a supercell of 256 sites with one k-point away from Γ, Gaussian smearing of 0.01 eV and no symmetry, at 0 K and without vibrations, dispersion or spin–orbit coupling. The starts are the lowest form and the highest saddle of the lowest path for long-range travel that a search with elastic bands had found in r²SCAN, without strain and with an older build. r²SCAN relaxed the atoms to 0.005 eV/Å without strain, and to 0.01 at each strain of the series. The saddle, to twice those forces, came from a minimum-mode search that tested its curvature and order once but not its ends, and was mostly followed by relaxations across that mode and our own Newton steps along it. HSE06 and PBEsol each moved the atoms again, without strain. Each method has its own lattice and elastic constants, and its cutoff's middle is 570 eV in r²SCAN, 390 eV in HSE06 and 390 eV in PBEsol. Each relaxed cell was searched for lower electronic states, with an open shell's net spin held. A strained one starts from the unstrained structure and magnetic order, so another form may come lower under strain. Dipoles come from the stress less the perfect supercell's, averaged over the defect's own symmetry. Charged formation energies have Kumagai and Oba's correction, with r²SCAN's static permittivity and its slope in the strain. Their dipoles take the band edge's own slope, in place of the program's estimated offset. A barrier is a plain difference of energies.", "known_error": "This kind missed its check against measurements. The main methods missed five measured migration volumes, all small, by 93% of their mean size on average. Only one was in a host with a gap, germanium, where r²SCAN has the right sign but over twice the size. No saddle's anisotropy was checked. A migration volume can depend on the supercell's size, mostly in oxides and Ge. In r²SCAN a larger supercell changed 13 of 77 migration volumes by over 10% and 0.5 Å³, with a median of 19% among those. Ten of them were among the 32 in oxides, and two among the five in Ge.", "definitions": "Strain and stress are positive in tension. The conventional cell's a lies along x and its b in the plane of x and y, and tensors are listed as xx, yy, zz, yz, xz and xy. The elastic dipole is minus the formation energy's slope in the strain, with the atoms' chemical potentials fixed. The relaxation volume is that energy's slope in the pressure, where 1 Å³ is 6.24 meV/GPa. It's the crystal's change of volume at a fixed number of sites. An atom's listed neighbours are only its nearest, and may leave out bonds that are over about a tenth longer. A charged defect's values depend on where its electrons go, and have the Fermi level tied to the valence band's top unless they name the conduction band. Where a strain splits either edge, dipoles and slopes take its mean. The barrier is the saddle's energy over the lowest form's, which needn't lie beside it, and leaves out the defect's formation. The migration dipole is the saddle's less the mean over the lowest form's orientations, and a positive migration volume means that pressure raises the barrier. Under biaxial strain the crystal is a film on the named plane with a free face, and under uniaxial stress a bar along the named direction with free sides, both by linear elasticity. Planes or directions that are alike in r²SCAN are listed apart where another method tells them apart. They may be alike only by chance. Otherwise that method's state has less symmetry, or a slight distortion was averaged away in r²SCAN, and then which of them is singled out is arbitrary. Slopes are for the printed orientation under each equivalent plane or direction. The series takes at each sign the one that lowers the energy most, as if the defect could turn, and does so for the form and the saddle separately, so it gives the easiest copy of this hop, which needn't be enough for long-range travel. The barrier's slopes hold only while a strain splits the lowest form's orientations by less than kT.", "notes": ["This charge needn't be the stable one at a given Fermi level."], "host_crystal": {"space_group": "F-43m", "a_b_c_Å": {"r²SCAN": [4.357, 4.357, 4.357], "HSE06": [4.349, 4.349, 4.349], "PBEsol": [4.356, 4.356, 4.356]}, "volume_per_atom_Å3": {"r²SCAN": 10.34, "HSE06": 10.28, "PBEsol": 10.33}, "bulk_modulus_GPa": {"r²SCAN": 226, "HSE06": 232, "PBEsol": 221}, "elastic_constants_in_r²SCAN_GPa": {"C11": 413, "C12": 133, "C44": 260}, "band_gap_eV": {"r²SCAN": 1.72, "HSE06": 2.22, "PBEsol": 1.24}, "gap_under_pressure_meV_per_GPa": {"r²SCAN": -2.8, "HSE06": -2.6, "PBEsol": -4.0}}, "lowest_form": {"charge": 1, "net_spin_μB": 2, "structure_in_r²SCAN": {"point_group_within_0.04_Å": "3m", "in_words": "One Co lies between the sites, with 1 C at 1.82 Å, 3 C at 2.03 Å, 3 Si at 2.23 Å and 3 Si at 2.38 Å. The largest moments, in μB, are 1.30 on Co and 0.25 on C.", "nearest_atoms_Å": ["Co 0.00 0.00 0.00", "C -1.05 -1.05 -1.05", "C 1.25 1.25 -1.01", "C 1.25 -1.01 1.25", "C -1.01 1.25 1.25", "Si 0.15 0.15 -2.22", "Si 0.15 -2.22 0.15", "Si -2.22 0.15 0.15", "Si 0.11 0.11 2.38", "Si 2.38 0.11 0.11", "Si 0.11 2.38 0.11"]}, "Bader_charges_and_volumes_in_r²SCAN": "Co +0.22 e and 9.2 Å³; the perfect host's C -2.89 e and 16.5 Å³; the perfect host's Si +2.89 e and 4.2 Å³", "elastic_dipole_eV": {"r²SCAN": [13.7, 13.7, 13.7, 0.1, 0.1, 0.1], "HSE06": [14.3, 14.3, 14.3, 0.0, 0.0, 0.0], "PBEsol": [12.3, 12.3, 12.3, 0.3, 0.3, 0.3]}, "relaxation_volume_Å3": {"r²SCAN": 9.7, "HSE06": 9.8, "PBEsol": 8.9}, "relaxation_volume_with_the_Fermi_level_at_the_conduction_band_Å3": {"r²SCAN": 9.3, "HSE06": 9.4, "PBEsol": 8.3}}, "saddle": {"charge": 1, "net_spin_μB": 2, "structure_in_r²SCAN": {"point_group_within_0.04_Å": "1", "in_words": "One Co lies between the sites, with 3 C at 1.86 to 2.11 Å, 3 Si at 1.98 to 2.17 Å and 1 Si at 2.55 Å. One Si has 3 C at 1.76 to 1.98 Å and 1 Co at 1.98 Å, and lies 0.48 Å from a site of Si, which in the perfect crystal has 4 neighbours at a mean 1.89 Å. The largest moments, in μB, are 1.36 on Co and 0.16 on C.", "nearest_atoms_Å": ["Si 0.22 0.51 0.82", "Co -0.22 -0.51 -0.82", "C 1.47 1.40 1.68", "C 1.55 -1.05 -0.74", "C -0.80 -0.87 1.58", "C -0.85 1.39 -0.58", "Si 0.36 -2.24 -1.84", "C -0.79 -0.92 -2.81", "Si -2.04 0.25 -1.75", "Si -1.88 -1.99 0.43"]}, "Bader_charges_and_volumes_in_r²SCAN": "Co -0.03 e and 10.0 Å³; Si +2.68 e and 5.0 Å³", "elastic_dipole_eV": {"r²SCAN": [18.9, 21.1, 17.2, 9.0, 0.0, -5.5], "HSE06": [19.1, 20.9, 17.2, 8.7, 0.5, -5.3], "PBEsol": [17.5, 19.4, 15.4, 8.2, 0.2, -4.8]}, "relaxation_volume_Å3": {"r²SCAN": 13.5, "HSE06": 13.2, "PBEsol": 12.6}, "relaxation_volume_with_the_Fermi_level_at_the_conduction_band_Å3": {"r²SCAN": 13.0, "HSE06": 12.8, "PBEsol": 12.0}}, "hop": {"largest_moves_between_its_ends": "Co by (-1.2, -1.0, 1.0) Å", "barrier_eV": {"r²SCAN": 2.22, "HSE06": 2.16, "PBEsol": 2.33}, "migration_dipole_eV": {"r²SCAN": [5.2, 7.3, 3.5, 9.0, 0.0, -5.5], "HSE06": [4.9, 6.6, 3.0, 8.7, 0.5, -5.3], "PBEsol": [5.2, 7.1, 3.1, 8.2, 0.2, -4.8]}, "migration_volume_Å3": {"r²SCAN": 3.8, "HSE06": 3.3, "PBEsol": 3.7}, "slopes_of_the_barrier": {"meV_per_%_of_biaxial_strain": {"(0 0 1)": {"r²SCAN": -102, "HSE06": -95, "PBEsol": -101}, "(0 1 0)": {"r²SCAN": -39, "HSE06": -34, "PBEsol": -32}, "(1 0 0)": {"r²SCAN": -75, "HSE06": -64, "PBEsol": -65}}, "meV_per_%_of_strain_under_uniaxial_stress": {"[1 1 0]": {"r²SCAN": -3, "HSE06": 0, "PBEsol": -8}, "[1 -1 0]": {"r²SCAN": -105, "HSE06": -101, "PBEsol": -99}, "[1 0 -1]": {"r²SCAN": -21, "HSE06": -13, "PBEsol": -15}, "[0 1 1]": {"r²SCAN": -125, "HSE06": -116, "PBEsol": -111}, "[0 1 -1]": {"r²SCAN": 45, "HSE06": 49, "PBEsol": 42}, "[1 0 1]": {"r²SCAN": -21, "HSE06": -22, "PBEsol": -19}}}, "classical_rates_with_an_assumed_prefactor_of_1e13_per_s": {"at_400_°C": {"log10_of_hops_per_s": {"r²SCAN": -3.6, "HSE06": -3.2, "PBEsol": -4.4}, "factor_at_1_GPa_of_pressure": {"r²SCAN": 0.67, "HSE06": 0.7, "PBEsol": 0.67}, "range_of_the_methods_in_decades": 1.2}, "at_1000_°C": {"log10_of_hops_per_s": {"r²SCAN": 4.2, "HSE06": 4.4, "PBEsol": 3.8}, "factor_at_1_GPa_of_pressure": {"r²SCAN": 0.81, "HSE06": 0.83, "PBEsol": 0.81}, "range_of_the_methods_in_decades": 0.7}}}, "agreement_of_the_methods": "Each of the defect's volumes and slopes has 3 methods. Of the 13 that aren't close to zero, they agree on every sign, and their range is a median 12% of the largest size.", "series_in_r²SCAN": {"hydrostatic_pressure": {"volume_change_%": [-1.5, 0.0, 1.5], "pressure_GPa": [3.51, 0.0, -3.29], "lowest_form": {"mean_distance_from_Co_to_its_4_nearest_C_Å": [1.967, 1.977, 1.987]}, "saddle": {"mean_distance_from_Co_to_its_2_nearest_C_Å": [1.924, 1.933, 1.942]}, "barrier_eV": [2.299, 2.218, 2.139]}, "biaxial_strain_on_(0 0 1)_unless_another_is_named": {"strain_%": [-2.0, -1.0, 0.0, 1.0, 2.0], "stress_GPa": [-9.86, -4.76, 0.0, 4.44, 8.6], "volume_change_per_unit_strain": 1.35, "lowest_form": {"mean_distance_from_Co_to_its_4_nearest_C_Å": [1.96, 1.968, 1.977, 1.986, 1.996]}, "saddle": {"plane": ["(0 1 0)", "(0 1 0)", null, "(0 0 1)", "(0 0 1)"], "mean_distance_from_Co_to_its_2_nearest_C_Å": [1.924, 1.928, 1.933, 1.95, 1.967]}, "barrier_eV": [2.282, 2.254, 2.218, 2.115, 2.012]}, "uniaxial_stress_along_[1 1 0]_unless_another_is_named": {"strain_%": [-1.0, 0.0, 1.0], "stress_GPa": [-5.02, 0.0, 4.75], "volume_change_per_unit_strain": 0.72, "lowest_form": {"direction": ["[1 -1 0]", null, "[1 1 0]"], "mean_distance_from_Co_to_its_4_nearest_C_Å": [1.973, 1.977, 1.983]}, "saddle": {"direction": ["[0 1 -1]", null, "[0 1 1]"], "mean_distance_from_Co_to_its_2_nearest_C_Å": [1.931, 1.933, 1.935]}, "barrier_eV": [2.172, 2.218, 2.095]}}, "run_times": ["r²SCAN relaxation and search for lower states of the perfect supercell, in the DFT code (256 atoms): 160 s on 8 vCPUs (AMD EPYC).", "r²SCAN relaxation and search for lower states, in the DFT code (257 atoms): 425 s on 8 vCPUs (AMD EPYC).", "r²SCAN relaxations and searches for lower states under strain of the perfect supercell, in the DFT code, 7 runs (256 atoms): 246 to 801 s each on 8 vCPUs (AMD EPYC).", "r²SCAN relaxations and searches for lower states under strain, in the DFT code (257 atoms): 4,336 s on 8 vCPUs (Intel Xeon).", "r²SCAN saddle search and search for lower states, in the DFT code (257 atoms): 14,273 s on 8 vCPUs (Intel Xeon).", "r²SCAN saddle searches and searches for lower states under strain, in the DFT code (257 atoms): 5,794 s on 8 vCPUs (AMD EPYC 9755).", "HSE06 relaxation and search for lower states of the perfect supercell, in the DFT code (256 atoms): 32 s on one H200.", "HSE06 relaxation and search for lower states, in the DFT code (257 atoms): 35 s on one H100.", "HSE06 saddle search and search for lower states, in the DFT code (257 atoms): 82 s on one H100.", "PBEsol relaxation and search for lower states of the perfect supercell, in the DFT code (256 atoms): 73 s on 8 vCPUs (AMD EPYC).", "PBEsol relaxation and search for lower states, in the DFT code (257 atoms): 220 s on 8 vCPUs (AMD EPYC 9755).", "PBEsol saddle search and search for lower states, in the DFT code (257 atoms): 426 s on 8 vCPUs (AMD EPYC 9755)."]}